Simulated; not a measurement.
{"formula": "ScIr5", "space_group": "Cmmm", "property": "Bader charges", "method": {"name": "r²SCAN, with Bader's analysis of the density", "program": "our DFT code", "known_error": "In our tests on over 100 crystals, our DFT code's and VASP's mean charges of an element differed by 0.01 e in the median, and by about 0.3 e at most, in perchlorates, where our DFT code's match a calculation with all the electrons."}, "notes": ["Sites are numbered by element in the order of the structure's list, and are given only where an element's atoms differ by 0.05 e or more.", "A Bader charge is not an oxidation state: in a salt it's usually smaller, and in an alloy it also counts how the atoms share the space.", "Our own script averages the atoms' charges, and gives any maximum of the density on a bond between two like atoms of a non-metal or metalloid to those atoms.", "Electrons between the atoms, as in an electride, count as an atom's unless the density has a maximum there.", "The values leave out spin–orbit coupling."], "values": {"mean_charges_e": {"Sc": 1.64, "Ir": -0.33}, "charges_of_unlike_sites_e": {"Ir1": -0.54, "Ir2": -0.26, "Ir3": -0.29}, "mean_basin_volumes_Å3": {"Sc": 8.7, "Ir": 16.0}}, "structure": {"cell": {"a": 3.876, "b": 11.876, "c": 3.86}, "sites": [["Sc", "2a", 0, 0, 0], ["Ir", "2c", 0.5, 0, 0.5], ["Ir", "4i", 0, 0.3288, 0], ["Ir", "4j", 0, 0.1711, 0.5]], "relaxed_in": "r²SCAN", "starting_structure": "a calculated one from the Alexandria database"}, "ground_state": {"method": "r²SCAN", "program": "our DFT code", "energy_above_hull_meV_per_atom": 56, "magnetic_order": "none"}, "run_times": {"this_property": ["Our DFT code, r²SCAN single point with Bader charges (6 atoms, 972 k-points): 24 s on 4 vCPUs (AMD EPYC)."]}}